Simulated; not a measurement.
{"formula": "Ba2Zn2O2TeSe", "space_group": "P3m1", "property": "relaxed structure and formation energy", "method": {"name": "r²SCAN", "program": "our DFT code", "known_error": "On compounds other than oxides and halides in our tests, it missed measured formation enthalpies by 0.06 eV per atom and volumes by 1.6% on average. Its competing phases and elements may have used any of our builds. Put on one zero, their energies agreed within 0.13 meV per atom in nine of ten, but about one magnetic run in fifty ended in another state."}, "notes": ["A learned potential took the relaxation's first steps, and DFT finished it. No distortion of lower symmetry was looked for, except any that an order of spins or orbitals brings, so the crystal may be unstable against one.", "The values with spin–orbit coupling rest on a further run, with no atom moved. All the others leave it out.", "The hull is built from a list of measured and predicted phases of these elements, in the same method. Most of those were relaxed by a learned potential and then loosely by DFT, which in a few left the potential's cell as it was.", "A label such as Ba1 counts that element's sites, in the structure's order.", "Our list of phases has no other structure of this formula, so none was compared.", "The gap of an oxide of Zn, Cd, In or tetravalent Sn in r²SCAN is often half the real one.", "With spin–orbit coupling a gap in r²SCAN is usually too narrow, so it needn't be nearer the real one than the gap without."], "structure": {"cell": {"a": 4.248, "c": 12.517}, "sites": [["Ba", "1a", 0, 0, 0], ["Ba", "1b", "1/3", "2/3", 0.4819], ["Zn", "1c", "2/3", "1/3", 0.2711], ["Zn", "1c", "2/3", "1/3", 0.7892], ["O", "1c", "2/3", "1/3", 0.4217], ["O", "1c", "2/3", "1/3", 0.9403], ["Te", "1a", 0, 0, 0.7044], ["Se", "1b", "1/3", "2/3", 0.2038]], "relaxed_in": "r²SCAN", "before_relaxation": {"source": "a calculated one from the Open Quantum Materials Database", "space_group": "P3m1", "cell": {"a": 4.266, "c": 12.572}, "sites": [["Ba", "1a", 0, 0, 0], ["Ba", "1b", "1/3", "2/3", 0.4841], ["Zn", "1c", "2/3", "1/3", 0.2718], ["Zn", "1c", "2/3", "1/3", 0.7863], ["O", "1c", "2/3", "1/3", 0.424], ["O", "1c", "2/3", "1/3", 0.939], ["Te", "1a", 0, 0, 0.7018], ["Se", "1b", "1/3", "2/3", 0.2038]]}}, "values": {"formation_energy_eV_per_atom": -1.903, "energy_above_hull_meV_per_atom": 43, "cohesive_energy_eV_per_atom": 4.09, "band_gap_eV": 1.48, "gap_is_direct": true, "least_direct_gap_eV": 1.48, "density_g_per_cm3": 5.47, "volume_Å3_per_atom": 24.45, "magnetic_order": "none", "formation_energy_with_spin_orbit_eV_per_atom": -1.9, "band_gap_with_spin_orbit_eV": 1.22, "least_direct_gap_with_spin_orbit_eV": 1.22, "dimensions_of_bonding": 3, "is_polar": true, "nearest_neighbours_Å": {"Zn–O": 1.89, "Ba–O": 2.56, "Zn–Se": 2.59, "Zn–Te": 2.67}, "neighbours": {"Ba1": "3 O at 2.56 Å, 3 Se at 3.54 Å, 3 Zn at 3.60 Å and 1 Te at 3.70 Å", "Ba2": "3 O at 2.57 Å, 1 Se at 3.48 Å, 3 Zn at 3.60 Å and 3 Te at 3.71 Å", "Zn1": "1 O at 1.89 Å and 3 Se at 2.59 Å [ZnOSe₃ tetrahedron]", "Zn2": "1 O at 1.89 Å and 3 Te at 2.67 Å [ZnOTe₃ tetrahedron, angles 105 to 113°]", "O1 and O2": "1 Zn at 1.89 Å and 3 Ba at 2.56 to 2.57 Å", "Te": "3 Zn at 2.67 Å and 4 Ba (1 at 3.70 and 3 at 3.71 Å)", "Se": "3 Zn at 2.59 Å and 4 Ba (1 at 3.48 and 3 at 3.54 Å)"}, "lowest_mixture_of_other_formulas": [{"formula": "ZnO", "space_group": "P6_3mc", "share_of_atoms": 0.5, "formation_energy_eV_per_atom": -1.636, "structure_is_from": "the Materials Project"}, {"formula": "BaSe", "space_group": "Fm-3m", "share_of_atoms": 0.25, "formation_energy_eV_per_atom": -2.389, "structure_is_from": "the Materials Project"}, {"formula": "BaTe", "space_group": "Fm-3m", "share_of_atoms": 0.25, "formation_energy_eV_per_atom": -2.121, "structure_is_from": "the Materials Project"}], "energy_above_that_mixture_meV_per_atom": 43}, "repeats": [{"of": "relaxation and ground state", "report": ["VASP relaxed Ba₂Zn₂O₂TeSe again in r²SCAN, from our DFT code's structure but with its own starting spins, with VASP's own PAW files and energies of the elements. Our DFT code's values are in brackets.", "It has space group P3m1, with a = 4.249 Å (4.248 Å), c = 12.525 Å (12.517 Å), and no atom shifted by more than 0.003 Å within the cell.", "Formation energy: −1.903 eV per atom (−1.903).", "Volume: 24.47 Å³ per atom (24.45).", "Gap: 1.45 eV (1.48)."], "run_times": {"this_calculation": ["The learned potential PET-OMat, finite-difference Hessian to precondition DFT's relaxation (8 atoms): 16 s on 4 vCPUs (Intel Xeon)."]}}], "notes_on_the_results": {"notes": ["Through its 3 O, 1 Te and 3 Se, Ba1 shares edges with 6 Ba and 6 Zn, and corners with 6 Ba and 3 Zn. Through its 3 O, 3 Te and 1 Se, Ba2 shares edges with 6 Ba and 6 Zn, and corners with 6 Ba and 3 Zn. Through its 1 O and 3 Se, Zn1 shares edges with 6 Ba, and corners with 3 Ba and 6 Zn (Zn–Se–Zn 110°). Through its 1 O and 3 Te, Zn2 shares edges with 6 Ba, and corners with 3 Ba and 6 Zn (Zn–Te–Zn 105°).", "The formation energy is relative to bcc Ba, hcp Zn, O₂ molecules, trigonal Te and trigonal Se.", "No moments survive from a start with parallel spins.", "The band gap is direct, at Γ."]}, "run_times": {"relaxation_and_ground_state": ["The learned potential PET-MAD, first guess at the structure, which DFT may not use (8 atoms): 17 s on 4 vCPUs (AMD EPYC).", "Our DFT code, r²SCAN single point, 3 runs (8 atoms): from 10 s (36 k-points) to 20 s (225 k-points) on 4 vCPUs (AMD EPYC), summing to 50 s.", "Our DFT code, r²SCAN relaxation (8 atoms, 54 k-points, 6 steps): 17 s on 4 vCPUs (AMD EPYC).", "Our DFT code, r²SCAN single point with band energies, 2 runs (8 atoms, 54 k-points): 14 s (bands at 4 k-points) and 28 s (bands at 57 k-points) on 4 vCPUs (AMD EPYC).", "Our DFT code, r²SCAN+SOC single point with band energies (8 atoms, 36 k-points, bands at 6 k-points): 22 s on 4 vCPUs (AMD EPYC).", "Our DFT code, r²SCAN+SOC single point with band energies (8 atoms, 36 k-points, with a search for the band edges over many further k-points): 14 s on 16 vCPUs (AMD EPYC).", "Together these used 14 vCPU-minutes."]}}